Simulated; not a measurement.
{"formula": "Hg2SnSe4", "space_group": "I-42m", "property": "effective masses", "method": {"name": "r²SCAN+rVV10 without spin–orbit coupling or phonons, as the bare bands' conductivity masses, averaged over each edge's carriers at 300 K", "program": "The DFT code and BoltzTraP2 26.3.1", "known_error": "In our tests against HSE06 with spin–orbit coupling, r²SCAN's mean masses were 8% off for the electrons of 12 semiconductors and 13% off for the holes of nine, which were mostly too light."}, "notes": ["A carrier's mass is the harmonic mean over directions.", "The distance to the next band is the least at one k-point, among the states within 0.1 eV of the edge.", "Spin–orbit coupling on its heavy atoms can change the masses markedly.", "Spin–orbit coupling splits a degenerate valence top, and can make the holes' density-of-states mass lighter.", "The remaining notes are on the crystal's structure and ground state.", "Without spin–orbit coupling, a narrow gap in r²SCAN+rVV10 of a compound of Sb, Te, Hg or Tl can be too wide as well as too narrow.", "With spin–orbit coupling a gap in r²SCAN+rVV10 is usually too narrow, so it needn't be nearer the real one than the gap without."], "caution": "The crystal's structure or ground state is in some doubt; see the notes after the results.", "values": {"electron_mass_mₑ": 0.1, "electron_masses_by_direction_mₑ": {"in the ab plane": 0.086, "along c": 0.18}, "electron_density_of_states_mass_mₑ": 0.1, "effective_density_of_conduction_states_at_300_K_per_cm3": 8.2e+17, "conduction_bottom_at": "Γ", "distance_to_the_next_conduction_band_eV": 1.61, "hole_mass_mₑ": 0.61, "hole_masses_by_direction_mₑ": {"in the ab plane": 0.57, "along c": 0.71}, "hole_density_of_states_mass_mₑ": 1.2, "effective_density_of_valence_states_at_300_K_per_cm3": 3.1e+19, "valence_top_at": "Γ", "distance_to_the_next_valence_band_eV": 0.0}, "structure": {"cell": {"a": 5.97, "c": 11.364}, "sites": [["Hg", "4d", 0, 0.5, 0.25], ["Sn", "2a", 0, 0, 0], ["Se", "8i", 0.2342, 0.2342, 0.3927]], "relaxed_in": "r²SCAN+rVV10", "starting_structure": "a calculated one from the Alexandria database"}, "ground_state": {"method": "r²SCAN+rVV10", "program": "dft", "energy_above_hull_meV_per_atom": 27, "magnetic_order": "none"}, "notes_on_the_results": {"notes": ["Two bands meet at the valence top, to within 5 meV.", "The remaining notes are on the crystal's structure and ground state.", "Another structure of this formula, a measured one (COD 1531463) in space group I-4, lies 15 meV per atom below the crystal."]}, "run_times": {"this_property": ["r²SCAN+rVV10 single point with band energies (7 atoms, 147 k-points, bands at 30 k-points): 16 s on 4 vCPUs (Intel Xeon).", "r²SCAN+rVV10 single point with band energies, 5 runs (7 atoms, 147 k-points): from 11 s (bands at 169 k-points) to 20 s (bands at 255 k-points) on 16 vCPUs, summing to 77 s.", "BoltzTraP2, band interpolation and Boltzmann transport (7 atoms, 4 bands, 566 irreducible k-points): 11 s on 4 vCPUs (AMD EPYC).", "Together these used 22 vCPU-minutes."]}}